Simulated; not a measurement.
{"formula": "Si", "space_group": "Fd-3m", "property": "a dopant's or impurity's charge states, levels and formation energy", "of": {"defect": "interstitial Mn"}, "series": ["Guests between the atoms in Si (Fd-3m)", "Mn between the atoms in different crystals"], "results": {"r²SCAN": {"method": {"name": "r²SCAN supercell at one k-point, searched from several starting structures in PBEsol, corrected for its size, and set against HSE06's band edges, with the energies of the states that are stable or nearly so from a larger supercell of 128 atoms at four k-points", "program": "VASP 6.6.1 for the supercells and the alignment of the band edges, and our DFT code for the host's permittivities, gap in HSE06 and competing phases, with our own scripts for the search, the relaxations and the size correction", "known_error": "As it's run here, against 10 measured levels of interstitials (all in Si or Ge), this method was 0.08 eV off on average, or 7% of the gap (18% at worst), where guessing mid-gap is 27% off. Any that it didn't find in the gap (2) count as at its edge. That passed our mark. The tests of the method as it's run here weren't blind: the calculation, and our rules for which values count, were refined after results on those cases had been seen, though nothing was fitted to them. Formation energies were checked only for 8 interstitial 3d metals in Si, and were 0.43 eV (16%) from measured ones on average, and mostly too low.", "formation_energies": "They are VASP's, all lowered by 0.02 eV, which is our DFT code's difference from it on single points at a charge of +1, each with its own elements. That is because VASP's PAW files here are lighter."}, "values": {"host_band_gap_in_HSE06_eV": 1.14, "stable_charges": [2, 1, 0], "transition_levels": [{"charges": "+2/+1", "above_valence_band_eV": 0.28, "below_conduction_band_eV": 0.87}, {"charges": "+1/0", "above_valence_band_eV": 0.76, "below_conduction_band_eV": 0.38}], "formation_energy_with_fermi_level_at_valence_band_top_eV": {"+2": 1.36, "+1": 1.63, "0": 2.39, "-1": 3.6}, "formation_energy_with_fermi_level_in_mid_gap_eV": 2.2, "growth_for_these_energies": {"favours_the_defect": "most", "chemical_potentials_from_elements_at_0_K_eV": {"Mn": -0.83}, "in_equilibrium_with": ["solid Mn₄Si₇ from our own calculations"]}, "unpaired_electrons": {"+2": 5, "+1": 4, "0": 3}, "capture_of_a_carrier": {"charge_before": 0, "captures": "hole", "zero_phonon_line_eV": 0.76, "relaxation_energy_eV": 0.08, "mean_phonon_energy_meV": null, "huang_rhys_factor": null, "classical_barrier_to_nonradiative_capture_eV": null, "emission_peak_if_radiative_eV": 0.68, "emission_width_at_300_K_eV": 0.15}}, "bader_charges": {"method": "Bader's partition of r²SCAN's density in our DFT code, on VASP's structures and spins, in units of e. They are usually much smaller than formal charges.", "doubt": "For this defect, or for many in silicon, our DFT code warned of the partition, or left some electrons in basins without a nucleus. So all these charges may be far off.", "by_the_cell's_charge": {"+2": {"guest": 0.82, "nearest_neighbours": [{"element": "Si", "count": 10, "mean_charge": -0.2, "in_the_perfect_crystal": 0.0}]}, "+1": {"guest": 0.61, "nearest_neighbours": [{"element": "Si", "count": 10, "mean_charge": -0.15, "in_the_perfect_crystal": 0.0}]}, "0": {"guest": 0.46, "nearest_neighbours": [{"element": "Si", "count": 10, "mean_charge": -0.13, "in_the_perfect_crystal": 0.0}]}}}, "second_code": {"method": "Our DFT code repeated the stable states in r²SCAN as single points on VASP's structures and spins, with its own PAW files and its own energies of the elements. It then searched each for a lower electronic state, with the spin free and the atoms held. The structures, the band edges, any change in a larger supercell and any hydrogen-like estimate are taken from the first calculation, so those aren't checked.", "levels_above_valence_band": {"(+2/+1)": {"VASP_eV": 0.28, "dft_eV": 0.26}, "(+1/0)": {"VASP_eV": 0.76, "dft_eV": 0.75, "difference_as_percent_of_the_gap": -1.0}}, "formation_energy_from_the_elements_in_mid_gap": {"VASP_eV": 1.39, "dft_eV": 1.37, "difference_as_percent": -1.3}, "search_by_charge": {"+2": "It found no state more than 0.05 eV lower.", "+1": "It found no state more than 0.05 eV lower.", "0": "It found no state more than 0.05 eV lower."}}}, "HSE06": {"method": {"name": "HSE06 supercell at one k-point, with the atoms relaxed from where r²SCAN left them after a search in PBEsol, and corrected for its size, with r²SCAN's changes of energy in a larger supercell of 128 atoms at four k-points", "program": "Our DFT code, after the semilocal runs in VASP 6.6.1, with our own scripts for the search, the relaxations and the size correction", "known_error": "As it's run here, against 9 measured levels of interstitials (all in Si or Ge), this method was 0.13 eV off on average, or 12% of the gap (28% at worst), where guessing mid-gap is 26% off. Any that it didn't find in the gap (2) count as at its edge. That missed our pass mark, since it lacked over a fifth of the levels. It gave no value for 1 more. The tests of the method as it's run here weren't blind: the calculation, and our rules for which values count, were refined after results on those cases had been seen, though nothing was fitted to them."}, "values": {"host_band_gap_eV": 1.14, "stable_charges": [2, 1, 0], "transition_levels": [{"charges": "+2/+1", "above_valence_band_eV": 0.4, "below_conduction_band_eV": 0.75}, {"charges": "+1/0", "above_valence_band_eV": 0.96, "below_conduction_band_eV": 0.18}], "capture_of_a_carrier": {"charge_before": 2, "captures": "electron", "zero_phonon_line_eV": 0.75, "relaxation_energy_eV": 0.09, "mean_phonon_energy_meV": 38, "huang_rhys_factor": 2.3, "classical_barrier_to_nonradiative_capture_eV": 1.26, "emission_peak_if_radiative_eV": 0.66, "emission_width_at_300_K_eV": 0.17}}}, "DD-RSH-CAM": {"method": {"name": "DD-RSH-CAM supercell at one k-point, with the atoms relaxed from where r²SCAN left them after a search in PBEsol, and corrected for its size, with r²SCAN's changes of energy in a larger supercell of 128 atoms at four k-points", "program": "Our DFT code, after the semilocal runs in VASP 6.6.1, with our own scripts for the search, the relaxations and the size correction", "known_error": "As it's run here, against 9 measured levels of interstitials (all in Si or Ge), this method was 0.23 eV off on average, or 20% of the gap (54% at worst), and mostly too high, where guessing mid-gap is 26% off. Any that it didn't find in the gap (2) count as at its edge. That missed our pass mark, since it lacked over a fifth of the levels. It gave no value for 1 more. The tests of the method as it's run here weren't blind: the calculation, and our rules for which values count, were refined after results on those cases had been seen, though nothing was fitted to them."}, "values": {"host_band_gap_eV": 1.09, "stable_charges": [2, 1, 0], "transition_levels": [{"charges": "+2/+1", "above_valence_band_eV": 0.69, "below_conduction_band_eV": 0.4, "doubt": "One of its states may have a widely spread carrier, so it is less sure"}, {"charges": "+1/0", "above_valence_band_eV": 1.09, "below_conduction_band_eV": 0.0, "doubt": "One of its states may have a widely spread carrier, so it is less sure"}]}}}, "formation_energy_from_the_elements_in_mid_gap": {"about": "The guest comes from its element at 0 K, and any atom that it replaces returns to its own, so no compound limits their chemical potentials. The Fermi level is in the middle of HSE06's gap, and each method has its own lowest charge there. The elements have r²SCAN's structures and magnetic orders in each method, but for weak moments and moves worth under 0.05 eV, and any change that r²SCAN found in a larger supercell is added in each. Unless it's noted otherwise, the r²SCAN and rev-vdW-DF2 values are VASP's, shifted by our DFT code's difference from it on single points in r²SCAN. The HSE06 value comes from the same code and supercells as its levels, with no dispersion forces. The rev-vdW-DF2 value comes from single points in VASP on r²SCAN's structures and spins, at each charge within 0.5 eV of the lowest in r²SCAN. HSE06's and rev-vdW-DF2's formation energies haven't been checked against measurements. The charge in mid-gap is +1 in r²SCAN, +1 in HSE06, 0 in rev-vdW-DF2. HSE06's value rests on elemental Mn, and a hybrid is poorly suited to a magnetic metal.", "r²SCAN": {"program": "VASP, shifted towards our DFT code", "charge": 1, "energy_eV": 1.37}, "HSE06": {"program": "our DFT code", "charge": 1, "energy_eV": 1.26, "by_charge_with_fermi_level_at_valence_band_top_eV": {"+2": 0.29, "+1": 0.69, "0": 1.65}}, "rev-vdW-DF2": {"program": "VASP, shifted towards our DFT code", "charge": 0, "energy_eV": 1.61}, "agreement": {"on_the_sign": "they agree", "spread_eV": 0.35, "spread_as_percent_of_the_mean_size": 25}}, "explaining_quantities": {"about": "These are for the first supercell, and the charges that came out stable, except those whose energy is only an estimate. Each functional relaxes from the last one's structure, and stops once it's predicted to gain under 8 meV more (16 in r²SCAN, after its first step), so distances may be a few hundredths of an Å off its own minimum, or still the last one's. One k-point can split bonds that should be equal, by as much as 6% for a soft centre in a narrow gap, and so a splitting of that size doesn't show a real distortion. A guest's move off its site may be false too. Orbitals are Kohn–Sham ones at the supercell's one k-point, which misses the band edges, and count from that functional's own valence-band top with no correction for the cell's charge, so they aren't transition levels. The nearest atoms needn't all be bonded.", "host_band_edges_on_r²SCAN's_structure_with_the_mean_potentials_aligned": {"r²SCAN": {"valence_band_top_eV": 0.0, "conduction_band_bottom_eV": 0.79}, "HSE06": {"valence_band_top_eV": -0.26, "conduction_band_bottom_eV": 0.88}}, "host_static_permittivity_in_r²SCAN_principal_values": [11.7, 11.7, 11.7], "r²SCAN": {"moments_and_shares": "within VASP's atomic spheres", "by_charge": {"+2": {"nearest_atoms_Å": {"Si": [2.43, 2.43, 2.47, 2.48, 2.72, 2.76, 2.76, 2.76, 2.76, 2.81]}, "largest_move_of_a_host_atom_Å": 0.1, "the_cell's_moment_μB": 5, "moment_on_the_guest_μB": 3.82, "highest_filled_orbital": {"eV": -0.21, "percent_on_the_guest": 4}, "lowest_empty_orbital": {"eV": 0.43, "percent_on_the_guest": 74}}, "+1": {"nearest_atoms_Å": {"Si": [2.4, 2.44, 2.44, 2.44, 2.68, 2.73, 2.73, 2.76, 2.76, 2.82]}, "largest_move_of_a_host_atom_Å": 0.1, "the_cell's_moment_μB": 4, "moment_on_the_guest_μB": 3.31, "highest_filled_orbital": {"eV": 0.25, "percent_on_the_guest": 73}, "lowest_empty_orbital": {"eV": 0.69, "percent_on_the_guest": 62}}, "0": {"nearest_atoms_Å": {"Si": [2.37, 2.38, 2.45, 2.45, 2.64, 2.73, 2.74, 2.74, 2.75, 2.8]}, "largest_move_of_a_host_atom_Å": 0.11, "the_cell's_moment_μB": 3, "moment_on_the_guest_μB": 2.9, "highest_filled_orbital": {"eV": 0.52, "percent_on_the_guest": 63}, "lowest_empty_orbital": {"eV": 1.0, "percent_on_the_guest": 53}}}}, "HSE06": {"moments_and_shares": "Hirshfeld's and Voronoi's, in our DFT code", "by_charge": {"+2": {"nearest_atoms_Å": {"Si": [2.46, 2.46, 2.49, 2.5, 2.74, 2.76, 2.76, 2.76, 2.77, 2.79]}, "largest_move_of_a_host_atom_Å": 0.12, "the_cell's_moment_μB": 5, "moment_on_the_guest_μB": 4.02, "highest_filled_orbital": {"eV": -0.3, "percent_on_the_guest": 1}, "lowest_empty_orbital": {"eV": 1.08, "percent_on_the_guest": 25}}, "+1": {"nearest_atoms_Å": {"Si": [2.4, 2.46, 2.46, 2.46, 2.69, 2.73, 2.73, 2.76, 2.76, 2.81]}, "largest_move_of_a_host_atom_Å": 0.11, "the_cell's_moment_μB": 4, "moment_on_the_guest_μB": 3.47, "highest_filled_orbital": {"eV": 0.27, "percent_on_the_guest": 44}, "lowest_empty_orbital": {"eV": 1.28, "percent_on_the_guest": 14}}, "0": {"nearest_atoms_Å": {"Si": [2.39, 2.4, 2.47, 2.47, 2.64, 2.74, 2.74, 2.74, 2.75, 2.8]}, "largest_move_of_a_host_atom_Å": 0.13, "the_cell's_moment_μB": 3, "moment_on_the_guest_μB": 3.22, "highest_filled_orbital": {"eV": 0.81, "percent_on_the_guest": 22}, "lowest_empty_orbital": {"eV": 1.52, "percent_on_the_guest": 4}}}}, "DD-RSH-CAM": {"moments_and_shares": "Hirshfeld's and Voronoi's, in our DFT code", "by_charge": {"+2": {"nearest_atoms_Å": {"Si": [2.48, 2.48, 2.51, 2.52, 2.75, 2.77, 2.77, 2.77, 2.77, 2.79]}, "largest_move_of_a_host_atom_Å": 0.14, "the_cell's_moment_μB": 5, "moment_on_the_guest_μB": 4.3, "highest_filled_orbital": {"eV": -0.29, "percent_on_the_guest": 1}, "lowest_empty_orbital": {"eV": 1.2, "percent_on_the_guest": 10}}, "+1": {"nearest_atoms_Å": {"Si": [2.47, 2.48, 2.49, 2.5, 2.73, 2.77, 2.77, 2.77, 2.77, 2.78]}, "largest_move_of_a_host_atom_Å": 0.14, "the_cell's_moment_μB": 4, "moment_on_the_guest_μB": 4.17, "highest_filled_orbital": {"eV": 0.8, "percent_on_the_guest": 12}, "lowest_empty_orbital": {"eV": 1.35, "percent_on_the_guest": 6}}, "0": {"nearest_atoms_Å": {"Si": [2.44, 2.46, 2.49, 2.49, 2.7, 2.76, 2.76, 2.76, 2.77, 2.8]}, "largest_move_of_a_host_atom_Å": 0.14, "the_cell's_moment_μB": 3, "moment_on_the_guest_μB": 3.99, "highest_filled_orbital": {"eV": 0.96, "percent_on_the_guest": 17}, "lowest_empty_orbital": {"eV": 1.4, "percent_on_the_guest": 5}}}}}, "structure": {"host": {"relaxed_in": "r²SCAN", "relaxed_by": "our DFT code", "origin_choice": 2, "cell": {"a": 5.444}, "sites": [["Si", "8a", 0.125, 0.125, 0.125]], "starting_structure": "a measured one from the Crystallography Open Database"}, "defect_in_r²SCAN": {"supercell_vectors_Å": [[8.167, -8.167, 0.0], [8.167, 0.0, 8.167], [0.0, -8.167, 8.167]], "the_16_nearest_atoms_from_the_guest_by_charge_Å": {"+2": [["Si", 1.42, -1.42, 1.37], ["Si", -1.42, 1.42, 1.37], ["Si", -1.41, -1.41, -1.47], ["Si", 1.42, 1.42, -1.47], ["Si", 0.0, 0.0, 2.72], ["Si", 0.0, -2.76, -0.04], ["Si", -2.76, 0.0, -0.04], ["Si", 0.01, 2.76, -0.04], ["Si", 2.76, 0.01, -0.04], ["Si", 0.0, 0.0, -2.81], ["Si", -1.38, -1.38, 4.05], ["Si", 1.38, 1.38, 4.05], ["Si", -1.38, -4.09, 1.34], ["Si", -4.09, -1.38, 1.34], ["Si", 4.1, 1.38, 1.34], ["Si", 1.38, 4.09, 1.34]], "+1": [["Si", 1.36, 1.37, -1.43], ["Si", -1.41, 1.44, 1.37], ["Si", 1.43, -1.42, 1.38], ["Si", -1.38, -1.39, -1.46], ["Si", -0.01, -0.01, 2.68], ["Si", -2.73, 0.0, -0.03], ["Si", 0.0, -2.73, -0.03], ["Si", 2.76, -0.01, -0.03], ["Si", -0.01, 2.76, -0.03], ["Si", -0.01, -0.01, -2.82], ["Si", 1.36, 1.36, 4.05], ["Si", -1.37, -1.37, 4.05], ["Si", 4.08, 1.37, 1.34], ["Si", -4.08, -1.37, 1.34], ["Si", -1.37, -4.08, 1.34], ["Si", 1.37, 4.09, 1.34]], "0": [["Si", 1.36, 1.36, -1.4], ["Si", -1.36, -1.37, -1.4], ["Si", 1.43, -1.44, 1.37], ["Si", -1.44, 1.43, 1.37], ["Si", 0.0, 0.0, 2.64], ["Si", -0.03, 2.73, -0.03], ["Si", 2.74, -0.03, -0.03], ["Si", -2.74, 0.03, -0.03], ["Si", 0.03, -2.75, -0.03], ["Si", 0.0, 0.0, -2.8], ["Si", 1.35, 1.35, 4.03], ["Si", -1.36, -1.36, 4.04], ["Si", 1.36, 4.08, 1.33], ["Si", 4.08, 1.36, 1.33], ["Si", -4.08, -1.36, 1.33], ["Si", -1.36, -4.08, 1.33]]}}}, "notes": {"on all the methods": ["Charges from +3 to −1 were calculated, in a supercell of 54 atoms whose images lie 11.5 Å apart. There, at one mean-value k-point, away from Γ, VASP relaxed 42 defect structures with PBEsol, and then, with r²SCAN, the best at each charge that the defect held. A relaxation stops, often at its first step in the second functional, once it is predicted to gain under 4 meV more in the first or 8 meV in the second (16 after its first step), and that gain is counted. One that runs out of steps may have up to 50 meV left. The size correction (after Kumagai and Oba) uses a static permittivity of 11.7. Of the structures in PBEsol, 24 began from random places, at charges of +2, +1, 0 and −1. Where PBEsol left other forms near the best there, the lowest few were relaxed in r²SCAN too. That stage found no clearly lower state that is counted.", "Only its likeliest places and some random ones were calculated, so a lower one may have been missed.", "A guest that takes a host atom's site, and leaves that atom between the others, can count as this defect too, but the search often misses such forms. The values aren't compared with those of the two as separate defects, which may cost less.", "Only the nearest neighbours are listed, so longer bonds may be left out.", "Every value leaves out spin–orbit coupling, which in r²SCAN narrows the host's gap by 0.02 eV (2%).", "The host was relaxed with its symmetry kept. On a coarser k-mesh that both codes took, VASP's gap with the supercell's PAW files differs from our DFT code's in HSE06 by +0.010 eV (+0.9%), and in DD-RSH-CAM by +0.034 eV (+3.1%).", "DD-RSH-CAM's share of exact exchange comes from the electronic permittivity in r²SCAN, and wasn't made self-consistent. Fitted to the screening in the random-phase approximation on r²SCAN's bands, its inverse range is 1.23 Å⁻¹.", "The search can still miss a lower structure. In 91 settled defects of a random sample, twelve further random starting structures at each charge that they held lowered the least energy at some Fermi level by over 0.1 eV in 11, in r²SCAN's first supercell. The median of those falls was 0.4 eV (17% of the gap), and the largest 1.9 eV. Counting unstable charges too, 27 of 424 states fell by over 0.1 eV. This record's values include no such further random structures.", "To scale any error here, 0.1 eV is 8.8% of this crystal's gap in HSE06. The tests and other runs of ours that the methods' notes cite mostly used earlier builds of the programs."], "on r²SCAN": ["Aligned by the mean electrostatic potential, HSE06's valence-band top lies 0.26 eV below r²SCAN's, and its conduction-band bottom 0.09 eV above r²SCAN's, whose gap is 0.79 eV with the supercell's settings. Unless it is said below, a deep level stays put while those edges move, so its depth changes by that edge's shift.", "With r²SCAN, VASP also relaxed the states that are stable or nearly so in a larger supercell, of 128 atoms whose images lie 15.4 Å apart, and corrected them likewise. That changed their energies by −0.06 eV at +2, +0.02 eV at +1, +0.06 eV at 0 and −0.02 eV at −1. In that cell they and the perfect crystal were last relaxed with four k-points in place of one, which by itself changed their energies by up to 0.04 eV. The results include those changes, while the structures and the relaxation that follows a capture are the first cell's. Any other charge takes the change of the nearest one that was repeated. Counting from the valence-band top, the first cell alone gave (+2/+1) at 0.19 eV; (+1/0) at 0.72 eV.", "No negative state was found to be stable in the gap (though the crossing (0/−1) lies only 0.07 eV inside the conduction band).", "At a charge of +2, with five unpaired electrons and 91% of the atoms' spin on one Mn, it has 10 Si at 2.43 to 2.81 Å. At a charge of +1, with four unpaired electrons and 93% of the atoms' spin on one Mn, it has 10 Si at 2.40 to 2.82 Å. At a charge of 0, with three unpaired electrons and 93% of the atoms' spin on one Mn, it has 10 Si at 2.37 to 2.80 Å.", "From its element at 0 K, whatever else that would form, it costs 0.83 eV less.", "At a charge of 0 the defect can capture a hole from the valence-band top, which frees 0.76 eV. The atoms then move, by 0.8 amu^½ Å in mass-weighted distance, and give 0.08 eV to phonons, so the emission peaks at 0.68 eV. They relax too little within the cell for the phonons' energy to be told from noise, but by a classical estimate the band is 0.15 eV wide at half its height at 300 K. As it came, that energy is 39 meV, for a Huang–Rhys factor of 2.0, which is only for information. The two states' parabolas cross 1.5 eV up, which is the classical barrier to capture without light. Any error in HSE06's gap passes into these energies. This isn't the light of a transition within Mn's own d or f shells, which wasn't calculated. With so little relaxation the barrier can't be told from noise either. In our tests of an earlier version of this method in GaN, emission peaks were 0.15 to 0.9 eV too low, or 4 to 26% of its gap.", "Where Mn has a partly filled d or f shell, its levels are less sure, since r²SCAN misplaces such a shell. That near the valence-band top, and at so high a charge, (+2/+1) may not lie in the gap at all, given the error of the correction for the cell's size.", "No formation energy is given at a charge of +3, where the spin that lay lowest in PBEsol had some of its charge in a band, so that the one that was kept may be an excited state.", "The chemical potentials rest on energies at 0 K in r²SCAN, by our DFT code, of the elements, the host and any competing phases, each relaxed within its symmetry and searched for lower magnetic states in small cells. Those phases were picked from lists of known and predicted crystals by earlier calculations and learned potentials' estimates, so one may have been missed. Unmeasured cells that seem to be only the host with a little of the guest weren't counted."], "on HSE06": ["Our DFT code then relaxed the perfect cell and six of the defect's structures in HSE06, on the same lattice. The perfect cell's atoms hardly moved. The valence-band top is the perfect cell's highest level, moved by HSE06's step from its k-point to the true top, and the gap of 1.1 eV is HSE06's by our DFT code.", "At each structure's end our DFT code searched for a lower electronic state, with the net spin free. The atoms were held in that search, so it can miss a state that is lower only once they have moved. For the states that count it found none more than 0.03 eV lower.", "With r²SCAN, VASP also relaxed the states that are stable or nearly so in a larger supercell, of 128 atoms whose images lie 15.4 Å apart, and corrected them likewise. That changed their energies by −0.06 eV at +2, +0.02 eV at +1, +0.06 eV at 0 and −0.02 eV at −1. In that cell they and the perfect crystal were last relaxed with four k-points in place of one, which by itself changed their energies by up to 0.04 eV. HSE06 wasn't run in that cell, and its energies at those charges are given the same changes. Any other charge takes the change of the nearest one that was repeated.", "As the Fermi level rises through the gap, the defect's charge goes from +2 to +1, then 0. (+2/+1) lies 0.40 eV above the valence-band top and 0.75 eV below the conduction-band bottom. (+1/0) lies 0.96 eV above the valence-band top and 0.18 eV below the conduction-band bottom. No negative state was found to be stable in the gap (though the crossing (0/−1) lies only 0.23 eV inside the conduction band).", "Counting from the valence-band top, the study from r²SCAN's energies, in the same gap, has (+2/+1) at 0.28 eV; (+1/0) at 0.76 eV.", "At a charge of +2, with five unpaired electrons and 80% of the atoms' spin on one Mn, it has 10 Si at 2.46 to 2.79 Å. At a charge of +1, with four unpaired electrons and 86% of the atoms' spin on one Mn, it has 10 Si at 2.40 to 2.81 Å. At a charge of 0, with three unpaired electrons and 88% of the atoms' spin on one Mn, it has 10 Si at 2.39 to 2.80 Å.", "In HSE06 some of the charge is in a band at a charge of +3, so that state is left out.", "The defect's own relaxation in HSE06 gained 0.02 eV at +2, 0.02 eV at +1, 0.01 eV at 0 and 0.02 eV at −1.", "At a charge of +2 the defect can capture an electron from the conduction-band bottom, which frees 0.75 eV. The atoms then move, by 0.9 amu^½ Å in mass-weighted distance, and give 0.09 eV to phonons, so the emission peaks at 0.66 eV. By the forces that set off that motion, the phonons' mean energy is 38 meV, and so the Huang–Rhys factor is 2.3. That makes the band 0.14 eV wide at half its height in the cold, and 0.17 eV at 300 K. The two states' parabolas cross 1.3 eV up, which is the classical barrier to capture without light. Any error in HSE06's gap passes into these energies. Stiff modes rule the phonons' mean energy, so the Huang–Rhys factor is a lower bound. This isn't the light of a transition within Mn's own d or f shells, which wasn't calculated. This hybrid's light, as it's calculated here, wasn't checked against measurement.", "Where Mn has a partly filled d or f shell, its levels are less sure, since its starting structures and spins come from semilocal functionals, and a hybrid too can misplace such a shell."], "on DD-RSH-CAM": ["Our DFT code then relaxed the perfect cell and six of the defect's structures in DD-RSH-CAM, on the same lattice. The perfect cell's atoms hardly moved. The valence-band top is the perfect cell's highest level, moved by DD-RSH-CAM's step from its k-point to the true top, and the gap of 1.1 eV is DD-RSH-CAM's by our DFT code. DD-RSH-CAM's share of exact exchange falls from 100% at short range to 8% at long range, which is the inverse of the crystal's electronic permittivity, and is half way between at 0.4 Å.", "A carrier is widely spread in the hybrid. Such an electron's level is less sure, and for interstitial 3d metals in Si has come out too shallow.", "At each structure's end our DFT code searched for a lower electronic state, with the net spin free. The atoms were held in that search, so it can miss a state that is lower only once they have moved. At a charge of −1 it found a state 0.04 eV lower, with a net moment of 4.0 μB, which isn't counted, since a carrier is in a band or a wide orbital there, which gains too much by exchange with itself in so small a cell.", "With r²SCAN, VASP also relaxed the states that are stable or nearly so in a larger supercell, of 128 atoms whose images lie 15.4 Å apart, and corrected them likewise. That changed their energies by −0.06 eV at +2, +0.02 eV at +1, +0.06 eV at 0 and −0.02 eV at −1. In that cell they and the perfect crystal were last relaxed with four k-points in place of one, which by itself changed their energies by up to 0.04 eV. DD-RSH-CAM wasn't run in that cell, and its energies at those charges are given the same changes. Any other charge takes the change of the nearest one that was repeated.", "As the Fermi level rises through the gap, the defect's charge goes from +2 to +1, then 0. (+2/+1) lies 0.69 eV above the valence-band top and 0.40 eV below the conduction-band bottom. (+1/0) lies 1.09 eV above the valence-band top and 0.00 eV below the conduction-band bottom. No negative state was found to be stable in the gap (though the crossing (0/−1) lies only 0.25 eV inside the conduction band).", "Counting from the valence-band top, the study from r²SCAN's energies, in HSE06's gap of 1.1 eV, has (+2/+1) at 0.28 eV; (+1/0) at 0.76 eV. That puts (+2/+1) 0.87 eV and (+1/0) 0.38 eV below HSE06's conduction-band bottom.", "At a charge of +2, with five unpaired electrons and 86% of the atoms' spin on one Mn, it has 10 Si at 2.48 to 2.79 Å. At a charge of +1, with four unpaired electrons and 91% of the atoms' spin on one Mn, it has 10 Si at 2.47 to 2.78 Å. At a charge of 0, with three unpaired electrons and 80% of the atoms' spin on one Mn, it has 10 Si at 2.44 to 2.80 Å.", "In DD-RSH-CAM some of the charge is in a band at a charge of +3, so that state is left out.", "The defect's own relaxation in DD-RSH-CAM gained 0.05 eV at +2, 0.14 eV at +1, 0.14 eV at 0 and 0.18 eV at −1. At a charge of +1 and 0 a carrier has a wide orbital, which in so small a cell gains up to 0.16 eV too much by exchange with itself, so it may be bound that much less.", "The following capture's numbers are only for information, and aren't settled, since a carrier has a wide orbital, which so small a cell confines. At a charge of +1 the defect can capture a hole from the valence-band top, which frees 0.69 eV. The atoms then move, by 0.6 amu^½ Å in mass-weighted distance, and give 0.06 eV to phonons, so the emission peaks at 0.63 eV. Of that relaxation, 0.03 eV is the correction for the cell's size. The motion and its forces are only those within the cell. They relax too little within the cell for the phonons' energy to be told from noise, but by a classical estimate the band is 0.14 eV wide at half its height at 300 K. As it came, that energy is 48 meV, for a Huang–Rhys factor of 1.3, which is only for information. The two states' parabolas cross 1.5 eV up, which is the classical barrier to capture without light. Any error in DD-RSH-CAM's gap passes into these energies.", "Where Mn has a partly filled d or f shell, its levels are less sure, since its starting structures and spins come from semilocal functionals, and a hybrid too can misplace such a shell."]}, "run_times": ["HSE06 single point, with a search for lower states, in our DFT code, 2 runs (54 to 55 atoms): 12 to 24 s each on one H100.", "HSE06 relaxation, with a search for lower states, in our DFT code, 5 runs (54 to 55 atoms): 10 to 25 s each on one H100.", "HSE06 band edges of the host in our DFT code (2 atoms): 4 s on 16 vCPUs (AMD EPYC).", "HSE06 relaxation, with a search for lower states, in our DFT code, 2 runs (55 atoms): 17 to 21 s each on one H200.", "DD-RSH-CAM single point, with a search for lower states, in our DFT code (54 atoms): 22 s on one H200.", "DD-RSH-CAM relaxation, with a search for lower states, in our DFT code, 5 runs (54 to 55 atoms): 13 to 49 s each on one H100.", "DD-RSH-CAM band edges of the host in our DFT code (2 atoms): 6 s on 16 vCPUs (AMD EPYC).", "DD-RSH-CAM relaxation, with a search for lower states, in our DFT code, 2 runs (55 atoms): 34 to 37 s each on one H200.", "DD-RSH-CAM single point, with a search for lower states, in our DFT code (55 atoms): 24 s on one H100.", "HSE06 single point of a reference in our DFT code (29 atoms): 716 s on 8 vCPUs (AMD EPYC).", "r²SCAN single point, with a search for lower states, in our DFT code, 4 runs (54 to 55 atoms): 35 to 74 s each on 8 vCPUs (AMD EPYC).", "r²SCAN single point of a reference in our DFT code (29 atoms): 75 s on 8 vCPUs (AMD EPYC)."]}